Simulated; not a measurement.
{"series": "on β-Si₃N₄(0001) with 6.0 NH₂ and 6.0 NH per nm²: HfL₄ binds at N–H and loses L as HL", "what_changes": "the ligand L", "about": "These values are gathered from the members' own records, and the series may have further members that aren't given here. A pair of members is compared in the methods that have both. The methods disagree on it if two put it in opposite orders, each by more than any stated margin, and it's otherwise too close to tell if one is within that margin. Signs are counted likewise. A percentage is null where the mean size is within the margin. Agreement between methods doesn't show that they're right.", "quantities": [{"quantity": "the barrier from the lowest earlier minimum on the surface to the saddle, in eV", "methods_and_checks": ["Plane-wave PAW DFT on slabs in the DFT code, with no zero-point terms. A learned potential proposed the structures, r²SCAN+rVV10 converged them, and any other method is a single point on those. This sort of step missed our check against measurements. Against 4 measured apparent activation energies, of silanes with silica's OH and of water with Al–CH₃, with zero-point terms added, r²SCAN+rVV10 was off by 0.27 eV on average (31% of their mean size), and too low in 2. On the same structures the error was 0.26 eV (30%) in HSE06-D3(BJ), 0.28 eV (33%) in rev-vdW-DF2, 0.48 eV (56%) in RPBE. Of 5 differences over 0.3 eV between those cases, r²SCAN+rVV10 had the right sign in 3, and was off by 0.45 eV (55%) on average. One reference was measured in supercritical CO₂, and one is our slope through two measured rates. No barrier of a metal precursor, or on a nitride, was checked. As a rough test of energies, one molecule's ligand exchanges in r²SCAN+rVV10 released this share of a whole cycle's measured heat, which includes the film's condensation: 72% for Al₂O₃. RPBE has no dispersion term, so can put a state that dispersion binds, as it does a large adsorbed molecule, far too high. The methods' agreement is therefore also counted without it."], "members": [{"member": "Br", "note": "Its own record lists a doubt. A deeper minimum, in which a bond had already parted, isn't counted. Its largest rise ends at a product far above its lowest. ", "r²SCAN+rVV10": 0.74, "HSE06-D3(BJ)": 0.65, "rev-vdW-DF2": 0.68, "RPBE": 0.97, "ωB97M-V": 0.85}, {"member": "Cl", "note": "Its own record lists a doubt. A deeper minimum, in which a bond had already parted, isn't counted. Its largest rise ends at a product far above its lowest. ", "r²SCAN+rVV10": 0.9, "HSE06-D3(BJ)": 0.89, "rev-vdW-DF2": 0.92, "RPBE": 1.26, "ωB97M-V": 0.83}, {"member": "I", "note": "Its own record lists a doubt. A deeper minimum, in which a bond had already parted, isn't counted. Its largest rise ends at a product far above its lowest.", "r²SCAN+rVV10": 0.5, "HSE06-D3(BJ)": 0.47, "rev-vdW-DF2": 0.48, "RPBE": 0.71, "ωB97M-V": 0.57}, {"member": "NEtMe", "note": "Its own record lists a doubt.", "r²SCAN+rVV10": 0.87, "HSE06-D3(BJ)": 0.87, "rev-vdW-DF2": 0.97, "RPBE": 1.76, "ωB97M-V": 0.92}, {"member": "NEt₂", "note": "Its own record lists a doubt.", "r²SCAN+rVV10": 1.17, "HSE06-D3(BJ)": 1.19, "rev-vdW-DF2": 1.25, "RPBE": 2.22, "ωB97M-V": 1.21}, {"member": "NMe₂", "r²SCAN+rVV10": 0.75, "HSE06-D3(BJ)": 0.75, "rev-vdW-DF2": 0.8, "RPBE": 1.36, "ωB97M-V": 0.85}, {"member": "OMe (monomer)", "note": "Its own record lists a doubt. Its largest rise ends at a product far above its lowest.", "r²SCAN+rVV10": 0.78, "HSE06-D3(BJ)": 0.8, "rev-vdW-DF2": 0.76, "RPBE": 1.05, "ωB97M-V": 0.87}, {"member": "OtBu", "r²SCAN+rVV10": 0.84, "HSE06-D3(BJ)": 0.89, "rev-vdW-DF2": 0.99, "RPBE": 2.16, "ωB97M-V": 0.83}], "agreement": {"margin": 0.03, "all methods but RPBE": {"on_each_member's_sign": {"agree": 8, "disagree": 0}, "on_each_pair's_order": {"agree": 16, "disagree": 4, "too_close_to_tell": 8}}, "all methods": {"on_each_member's_sign": {"agree": 8, "disagree": 0}, "on_each_pair's_order": {"agree": 16, "disagree": 6, "too_close_to_tell": 6}}, "HSE06-D3(BJ) against r²SCAN+rVV10": {"on_each_member's_sign": {"agree": 8, "disagree": 0}, "on_each_pair's_order": {"agree": 23, "disagree": 0, "too_close_to_tell": 5}, "mean_difference": -0.005, "mean_absolute_difference_as_percent_of_the_mean_size": 3.4, "mean_absolute_difference_in_changes_between_members_as_percent_of_their_mean_size": 22.3}, "rev-vdW-DF2 against r²SCAN+rVV10": {"on_each_member's_sign": {"agree": 8, "disagree": 0}, "on_each_pair's_order": {"agree": 23, "disagree": 1, "too_close_to_tell": 4}, "mean_difference": 0.0375, "mean_absolute_difference_as_percent_of_the_mean_size": 7.6, "mean_absolute_difference_in_changes_between_members_as_percent_of_their_mean_size": 40.6}, "ωB97M-V against r²SCAN+rVV10": {"on_each_member's_sign": {"agree": 8, "disagree": 0}, "on_each_pair's_order": {"agree": 16, "disagree": 2, "too_close_to_tell": 10}, "mean_difference": 0.0475, "mean_absolute_difference_as_percent_of_the_mean_size": 8.2, "mean_absolute_difference_in_changes_between_members_as_percent_of_their_mean_size": 33.5}, "RPBE against r²SCAN+rVV10": {"on_each_member's_sign": {"agree": 8, "disagree": 0}, "on_each_pair's_order": {"agree": 22, "disagree": 2, "too_close_to_tell": 4}, "mean_difference": 0.618, "mean_absolute_difference_as_percent_of_the_mean_size": 75.4, "mean_absolute_difference_in_changes_between_members_as_percent_of_their_mean_size": 236.5}}}, {"quantity": "the largest rise on the whole way from the reactants to the products, any desorption included, in eV", "methods_and_checks": ["Plane-wave PAW DFT on slabs in the DFT code, with no zero-point terms. A learned potential proposed the structures, r²SCAN+rVV10 converged them, and any other method is a single point on those. This sort of step missed our check against measurements. Against 4 measured apparent activation energies, of silanes with silica's OH and of water with Al–CH₃, with zero-point terms added, r²SCAN+rVV10 was off by 0.27 eV on average (31% of their mean size), and too low in 2. On the same structures the error was 0.26 eV (30%) in HSE06-D3(BJ), 0.28 eV (33%) in rev-vdW-DF2, 0.48 eV (56%) in RPBE. Of 5 differences over 0.3 eV between those cases, r²SCAN+rVV10 had the right sign in 3, and was off by 0.45 eV (55%) on average. One reference was measured in supercritical CO₂, and one is our slope through two measured rates. No barrier of a metal precursor, or on a nitride, was checked. As a rough test of energies, one molecule's ligand exchanges in r²SCAN+rVV10 released this share of a whole cycle's measured heat, which includes the film's condensation: 72% for Al₂O₃. RPBE has no dispersion term, so can put a state that dispersion binds, as it does a large adsorbed molecule, far too high. The methods' agreement is therefore also counted without it."], "members": [{"member": "Br", "note": "Its own record lists a doubt. A deeper minimum, in which a bond had already parted, isn't counted. Its largest rise ends at a product far above its lowest. ", "r²SCAN+rVV10": 1.18, "HSE06-D3(BJ)": 1.21, "rev-vdW-DF2": 1.12, "RPBE": 1.13, "ωB97M-V": 1.03}, {"member": "Cl", "note": "Its own record lists a doubt. A deeper minimum, in which a bond had already parted, isn't counted. Its largest rise ends at a product far above its lowest. ", "r²SCAN+rVV10": 1.14, "HSE06-D3(BJ)": 1.12, "rev-vdW-DF2": 1.09, "RPBE": 1.26, "ωB97M-V": 1.01}, {"member": "I", "note": "Its own record lists a doubt. A deeper minimum, in which a bond had already parted, isn't counted. Its largest rise ends at a product far above its lowest.", "r²SCAN+rVV10": 1.03, "HSE06-D3(BJ)": 1.2, "rev-vdW-DF2": 0.97, "RPBE": 1.04, "ωB97M-V": 0.85}, {"member": "NEtMe", "note": "Its own record lists a doubt.", "r²SCAN+rVV10": 0.87, "HSE06-D3(BJ)": 0.87, "rev-vdW-DF2": 0.97, "RPBE": 2.4, "ωB97M-V": 0.92}, {"member": "NEt₂", "note": "Its own record lists a doubt.", "r²SCAN+rVV10": 1.17, "HSE06-D3(BJ)": 1.19, "rev-vdW-DF2": 1.25, "RPBE": 3.0, "ωB97M-V": 1.21}, {"member": "NMe₂", "r²SCAN+rVV10": 0.75, "HSE06-D3(BJ)": 0.75, "rev-vdW-DF2": 0.8, "RPBE": 1.95, "ωB97M-V": 0.85}, {"member": "OMe (monomer)", "note": "Its own record lists a doubt. Its largest rise ends at a product far above its lowest.", "r²SCAN+rVV10": 1.37, "HSE06-D3(BJ)": 1.2, "rev-vdW-DF2": 1.2, "RPBE": 1.17, "ωB97M-V": 1.35}, {"member": "OtBu", "r²SCAN+rVV10": 0.87, "HSE06-D3(BJ)": 0.89, "rev-vdW-DF2": 0.99, "RPBE": 3.06, "ωB97M-V": 0.88}], "agreement": {"margin": 0.03, "all methods but RPBE": {"on_each_member's_sign": {"agree": 8, "disagree": 0}, "on_each_pair's_order": {"agree": 14, "disagree": 3, "too_close_to_tell": 11}}, "all methods": {"on_each_member's_sign": {"agree": 8, "disagree": 0}, "on_each_pair's_order": {"agree": 3, "disagree": 18, "too_close_to_tell": 7}}, "HSE06-D3(BJ) against r²SCAN+rVV10": {"on_each_member's_sign": {"agree": 8, "disagree": 0}, "on_each_pair's_order": {"agree": 19, "disagree": 1, "too_close_to_tell": 8}, "mean_difference": 0.00625, "mean_absolute_difference_as_percent_of_the_mean_size": 5.1, "mean_absolute_difference_in_changes_between_members_as_percent_of_their_mean_size": 39.3}, "rev-vdW-DF2 against r²SCAN+rVV10": {"on_each_member's_sign": {"agree": 8, "disagree": 0}, "on_each_pair's_order": {"agree": 21, "disagree": 1, "too_close_to_tell": 6}, "mean_difference": 0.00125, "mean_absolute_difference_as_percent_of_the_mean_size": 8.2, "mean_absolute_difference_in_changes_between_members_as_percent_of_their_mean_size": 48.6}, "ωB97M-V against r²SCAN+rVV10": {"on_each_member's_sign": {"agree": 8, "disagree": 0}, "on_each_pair's_order": {"agree": 20, "disagree": 1, "too_close_to_tell": 7}, "mean_difference": -0.035, "mean_absolute_difference_as_percent_of_the_mean_size": 8.1, "mean_absolute_difference_in_changes_between_members_as_percent_of_their_mean_size": 50.7}, "RPBE against r²SCAN+rVV10": {"on_each_member's_sign": {"agree": 8, "disagree": 0}, "on_each_pair's_order": {"agree": 9, "disagree": 16, "too_close_to_tell": 3}, "mean_difference": 0.829, "mean_absolute_difference_as_percent_of_the_mean_size": 85.1, "mean_absolute_difference_in_changes_between_members_as_percent_of_their_mean_size": 460.4}}}, {"quantity": "the saddle's energy from the gas, in eV", "methods_and_checks": ["Plane-wave PAW DFT on slabs in the DFT code, with no zero-point terms. A learned potential proposed the structures, r²SCAN+rVV10 converged them, and any other method is a single point on those. This sort of step missed our check against measurements. Against 4 measured apparent activation energies, of silanes with silica's OH and of water with Al–CH₃, with zero-point terms added, r²SCAN+rVV10 was off by 0.27 eV on average (31% of their mean size), and too low in 2. On the same structures the error was 0.26 eV (30%) in HSE06-D3(BJ), 0.28 eV (33%) in rev-vdW-DF2, 0.48 eV (56%) in RPBE. Of 5 differences over 0.3 eV between those cases, r²SCAN+rVV10 had the right sign in 3, and was off by 0.45 eV (55%) on average. One reference was measured in supercritical CO₂, and one is our slope through two measured rates. No barrier of a metal precursor, or on a nitride, was checked. As a rough test of energies, one molecule's ligand exchanges in r²SCAN+rVV10 released this share of a whole cycle's measured heat, which includes the film's condensation: 72% for Al₂O₃. RPBE has no dispersion term, so can put a state that dispersion binds, as it does a large adsorbed molecule, far too high. The methods' agreement is therefore also counted without it."], "members": [{"member": "Br", "note": "Its own record lists a doubt. A deeper minimum, in which a bond had already parted, isn't counted. Its largest rise ends at a product far above its lowest. ", "r²SCAN+rVV10": -0.49, "HSE06-D3(BJ)": -0.84, "rev-vdW-DF2": -0.31, "RPBE": 1.13, "ωB97M-V": -0.48}, {"member": "Cl", "note": "Its own record lists a doubt. A deeper minimum, in which a bond had already parted, isn't counted. Its largest rise ends at a product far above its lowest. ", "r²SCAN+rVV10": -0.45, "HSE06-D3(BJ)": -0.65, "rev-vdW-DF2": -0.2, "RPBE": 1.19, "ωB97M-V": -0.59}, {"member": "I", "note": "Its own record lists a doubt. A deeper minimum, in which a bond had already parted, isn't counted. Its largest rise ends at a product far above its lowest.", "r²SCAN+rVV10": -0.69, "HSE06-D3(BJ)": -1.21, "rev-vdW-DF2": -0.5, "RPBE": 1.04, "ωB97M-V": -0.78}, {"member": "NEtMe", "note": "Its own record lists a doubt.", "r²SCAN+rVV10": -0.11, "HSE06-D3(BJ)": -0.17, "rev-vdW-DF2": 0.14, "RPBE": 2.4, "ωB97M-V": -0.12}, {"member": "NEt₂", "note": "Its own record lists a doubt.", "r²SCAN+rVV10": 0.18, "HSE06-D3(BJ)": 0.16, "rev-vdW-DF2": 0.46, "RPBE": 3.0, "ωB97M-V": 0.14}, {"member": "NMe₂", "r²SCAN+rVV10": -0.17, "HSE06-D3(BJ)": -0.2, "rev-vdW-DF2": 0.04, "RPBE": 1.95, "ωB97M-V": -0.11}, {"member": "OMe (monomer)", "note": "Its own record lists a doubt. Its largest rise ends at a product far above its lowest.", "r²SCAN+rVV10": -0.46, "HSE06-D3(BJ)": -0.45, "rev-vdW-DF2": -0.25, "RPBE": 1.17, "ωB97M-V": -0.37}, {"member": "OtBu", "r²SCAN+rVV10": -0.12, "HSE06-D3(BJ)": -0.11, "rev-vdW-DF2": 0.22, "RPBE": 3.06, "ωB97M-V": -0.22}], "agreement": {"margin": 0.03, "all methods but RPBE": {"on_each_member's_sign": {"agree": 5, "disagree": 3}, "on_each_pair's_order": {"agree": 22, "disagree": 4, "too_close_to_tell": 2}}, "all methods": {"on_each_member's_sign": {"agree": 1, "disagree": 7}, "on_each_pair's_order": {"agree": 21, "disagree": 5, "too_close_to_tell": 2}}, "HSE06-D3(BJ) against r²SCAN+rVV10": {"on_each_member's_sign": {"agree": 8, "disagree": 0}, "on_each_pair's_order": {"agree": 24, "disagree": 0, "too_close_to_tell": 4}, "mean_difference": -0.145, "mean_absolute_difference_as_percent_of_the_mean_size": 44.9, "mean_absolute_difference_in_changes_between_members_as_percent_of_their_mean_size": 65.4}, "rev-vdW-DF2 against r²SCAN+rVV10": {"on_each_member's_sign": {"agree": 5, "disagree": 3}, "on_each_pair's_order": {"agree": 25, "disagree": 0, "too_close_to_tell": 3}, "mean_difference": 0.239, "mean_absolute_difference_as_percent_of_the_mean_size": 71.5, "mean_absolute_difference_in_changes_between_members_as_percent_of_their_mean_size": 18.6}, "ωB97M-V against r²SCAN+rVV10": {"on_each_member's_sign": {"agree": 8, "disagree": 0}, "on_each_pair's_order": {"agree": 22, "disagree": 2, "too_close_to_tell": 4}, "mean_difference": -0.0275, "mean_absolute_difference_as_percent_of_the_mean_size": 20.2, "mean_absolute_difference_in_changes_between_members_as_percent_of_their_mean_size": 29.5}, "RPBE against r²SCAN+rVV10": {"on_each_member's_sign": {"agree": 1, "disagree": 7}, "on_each_pair's_order": {"agree": 24, "disagree": 1, "too_close_to_tell": 3}, "mean_difference": 2.16, "mean_absolute_difference_as_percent_of_the_mean_size": 646.1, "mean_absolute_difference_in_changes_between_members_as_percent_of_their_mean_size": 213.9}}}, {"quantity": "the adsorption energy, in eV", "methods_and_checks": ["Plane-wave PAW DFT on slabs in the DFT code, with no zero-point terms. A learned potential proposed the structures, r²SCAN+rVV10 converged them, and any other method is a single point on those. This sort of step missed our check against measurements. Against 4 measured apparent activation energies, of silanes with silica's OH and of water with Al–CH₃, with zero-point terms added, r²SCAN+rVV10 was off by 0.27 eV on average (31% of their mean size), and too low in 2. On the same structures the error was 0.26 eV (30%) in HSE06-D3(BJ), 0.28 eV (33%) in rev-vdW-DF2, 0.48 eV (56%) in RPBE. Of 5 differences over 0.3 eV between those cases, r²SCAN+rVV10 had the right sign in 3, and was off by 0.45 eV (55%) on average. One reference was measured in supercritical CO₂, and one is our slope through two measured rates. No barrier of a metal precursor, or on a nitride, was checked. As a rough test of energies, one molecule's ligand exchanges in r²SCAN+rVV10 released this share of a whole cycle's measured heat, which includes the film's condensation: 72% for Al₂O₃. RPBE has no dispersion term, so can put a state that dispersion binds, as it does a large adsorbed molecule, far too high. The methods' agreement is therefore also counted without it."], "members": [{"member": "Br", "note": "Its own record lists a doubt. A deeper minimum, in which a bond had already parted, isn't counted. Its largest rise ends at a product far above its lowest. ", "r²SCAN+rVV10": -1.23, "HSE06-D3(BJ)": -1.49, "rev-vdW-DF2": -0.99, "RPBE": 0.16, "ωB97M-V": -1.34}, {"member": "Cl", "note": "Its own record lists a doubt. A deeper minimum, in which a bond had already parted, isn't counted. Its largest rise ends at a product far above its lowest. ", "r²SCAN+rVV10": -1.35, "HSE06-D3(BJ)": -1.53, "rev-vdW-DF2": -1.13, "RPBE": -0.07, "ωB97M-V": -1.43}, {"member": "I", "note": "Its own record lists a doubt. A deeper minimum, in which a bond had already parted, isn't counted. Its largest rise ends at a product far above its lowest.", "r²SCAN+rVV10": -1.19, "HSE06-D3(BJ)": -1.68, "rev-vdW-DF2": -0.98, "RPBE": 0.33, "ωB97M-V": -1.36}, {"member": "NEtMe", "note": "Its own record lists a doubt.", "r²SCAN+rVV10": -0.98, "HSE06-D3(BJ)": -1.04, "rev-vdW-DF2": -0.83, "RPBE": 0.64, "ωB97M-V": -1.04}, {"member": "NEt₂", "note": "Its own record lists a doubt.", "r²SCAN+rVV10": -0.99, "HSE06-D3(BJ)": -1.03, "rev-vdW-DF2": -0.8, "RPBE": 0.78, "ωB97M-V": -1.08}, {"member": "NMe₂", "r²SCAN+rVV10": -0.92, "HSE06-D3(BJ)": -0.95, "rev-vdW-DF2": -0.75, "RPBE": 0.59, "ωB97M-V": -0.96}, {"member": "OMe (monomer)", "note": "Its own record lists a doubt. Its largest rise ends at a product far above its lowest.", "r²SCAN+rVV10": -1.24, "HSE06-D3(BJ)": -1.25, "rev-vdW-DF2": -1.01, "RPBE": 0.12, "ωB97M-V": -1.24}, {"member": "OtBu", "r²SCAN+rVV10": -0.96, "HSE06-D3(BJ)": -1.0, "rev-vdW-DF2": -0.77, "RPBE": 0.91, "ωB97M-V": -1.05}], "agreement": {"margin": 0.03, "all methods but RPBE": {"on_each_member's_sign": {"agree": 8, "disagree": 0}, "on_each_pair's_order": {"agree": 20, "disagree": 3, "too_close_to_tell": 5}}, "all methods": {"on_each_member's_sign": {"agree": 1, "disagree": 7}, "on_each_pair's_order": {"agree": 18, "disagree": 8, "too_close_to_tell": 2}}, "HSE06-D3(BJ) against r²SCAN+rVV10": {"on_each_member's_sign": {"agree": 8, "disagree": 0}, "on_each_pair's_order": {"agree": 21, "disagree": 3, "too_close_to_tell": 4}, "mean_difference": -0.139, "mean_absolute_difference_as_percent_of_the_mean_size": 12.5, "mean_absolute_difference_in_changes_between_members_as_percent_of_their_mean_size": 92.4}, "rev-vdW-DF2 against r²SCAN+rVV10": {"on_each_member's_sign": {"agree": 8, "disagree": 0}, "on_each_pair's_order": {"agree": 21, "disagree": 0, "too_close_to_tell": 7}, "mean_difference": 0.2, "mean_absolute_difference_as_percent_of_the_mean_size": 18.1, "mean_absolute_difference_in_changes_between_members_as_percent_of_their_mean_size": 19.4}, "ωB97M-V against r²SCAN+rVV10": {"on_each_member's_sign": {"agree": 8, "disagree": 0}, "on_each_pair's_order": {"agree": 22, "disagree": 1, "too_close_to_tell": 5}, "mean_difference": -0.08, "mean_absolute_difference_as_percent_of_the_mean_size": 7.2, "mean_absolute_difference_in_changes_between_members_as_percent_of_their_mean_size": 30.6}, "RPBE against r²SCAN+rVV10": {"on_each_member's_sign": {"agree": 1, "disagree": 7}, "on_each_pair's_order": {"agree": 21, "disagree": 3, "too_close_to_tell": 4}, "mean_difference": 1.54, "mean_absolute_difference_as_percent_of_the_mean_size": 139.1, "mean_absolute_difference_in_changes_between_members_as_percent_of_their_mean_size": 128.4}}}, {"quantity": "the reaction energy, in eV", "methods_and_checks": ["Plane-wave PAW DFT on slabs in the DFT code, with no zero-point terms. A learned potential proposed the structures, r²SCAN+rVV10 converged them, and any other method is a single point on those. This sort of step missed our check against measurements. Against 4 measured apparent activation energies, of silanes with silica's OH and of water with Al–CH₃, with zero-point terms added, r²SCAN+rVV10 was off by 0.27 eV on average (31% of their mean size), and too low in 2. On the same structures the error was 0.26 eV (30%) in HSE06-D3(BJ), 0.28 eV (33%) in rev-vdW-DF2, 0.48 eV (56%) in RPBE. Of 5 differences over 0.3 eV between those cases, r²SCAN+rVV10 had the right sign in 3, and was off by 0.45 eV (55%) on average. One reference was measured in supercritical CO₂, and one is our slope through two measured rates. No barrier of a metal precursor, or on a nitride, was checked. As a rough test of energies, one molecule's ligand exchanges in r²SCAN+rVV10 released this share of a whole cycle's measured heat, which includes the film's condensation: 72% for Al₂O₃. RPBE has no dispersion term, so can put a state that dispersion binds, as it does a large adsorbed molecule, far too high. The methods' agreement is therefore also counted without it."], "members": [{"member": "Br", "note": "Its own record lists a doubt. A deeper minimum, in which a bond had already parted, isn't counted. Its largest rise ends at a product far above its lowest. ", "r²SCAN+rVV10": -0.79, "HSE06-D3(BJ)": -1.19, "rev-vdW-DF2": -0.6, "RPBE": 0.62, "ωB97M-V": -1.03}, {"member": "Cl", "note": "Its own record lists a doubt. A deeper minimum, in which a bond had already parted, isn't counted. Its largest rise ends at a product far above its lowest. ", "r²SCAN+rVV10": -0.71, "HSE06-D3(BJ)": -1.01, "rev-vdW-DF2": -0.51, "RPBE": 0.59, "ωB97M-V": -0.94}, {"member": "I", "note": "Its own record lists a doubt. A deeper minimum, in which a bond had already parted, isn't counted. Its largest rise ends at a product far above its lowest.", "r²SCAN+rVV10": -1.02, "HSE06-D3(BJ)": -1.54, "rev-vdW-DF2": -0.83, "RPBE": 0.49, "ωB97M-V": -1.36}, {"member": "NEtMe", "note": "Its own record lists a doubt. In RPBE another of its products lies lower.", "r²SCAN+rVV10": -0.71, "HSE06-D3(BJ)": -0.83, "rev-vdW-DF2": -0.52, "RPBE": 0.72, "ωB97M-V": -0.87}, {"member": "NEt₂", "note": "Its own record lists a doubt. In RPBE another of its products lies lower.", "r²SCAN+rVV10": -0.68, "HSE06-D3(BJ)": -0.78, "rev-vdW-DF2": -0.45, "RPBE": 1.05, "ωB97M-V": -0.85}, {"member": "NMe₂", "r²SCAN+rVV10": -0.65, "HSE06-D3(BJ)": -0.75, "rev-vdW-DF2": -0.46, "RPBE": 0.68, "ωB97M-V": -0.79}, {"member": "OMe (monomer)", "note": "Its own record lists a doubt. In RPBE another of its products lies lower. Its largest rise ends at a product far above its lowest.", "r²SCAN+rVV10": -0.45, "HSE06-D3(BJ)": -0.52, "rev-vdW-DF2": -0.16, "RPBE": 1.11, "ωB97M-V": -0.53}, {"member": "OtBu", "note": "In RPBE another of its products lies lower.", "r²SCAN+rVV10": -0.16, "HSE06-D3(BJ)": -0.25, "rev-vdW-DF2": 0.05, "RPBE": 1.51, "ωB97M-V": -0.29}], "agreement": {"margin": 0.03, "all methods but RPBE": {"on_each_member's_sign": {"agree": 7, "disagree": 1}, "on_each_pair's_order": {"agree": 24, "disagree": 0, "too_close_to_tell": 4}}, "all methods": {"on_each_member's_sign": {"agree": 0, "disagree": 8}, "on_each_pair's_order": {"agree": 22, "disagree": 2, "too_close_to_tell": 4}}, "HSE06-D3(BJ) against r²SCAN+rVV10": {"on_each_member's_sign": {"agree": 8, "disagree": 0}, "on_each_pair's_order": {"agree": 24, "disagree": 0, "too_close_to_tell": 4}, "mean_difference": -0.212, "mean_absolute_difference_as_percent_of_the_mean_size": 32.9, "mean_absolute_difference_in_changes_between_members_as_percent_of_their_mean_size": 67.1}, "rev-vdW-DF2 against r²SCAN+rVV10": {"on_each_member's_sign": {"agree": 7, "disagree": 1}, "on_each_pair's_order": {"agree": 24, "disagree": 0, "too_close_to_tell": 4}, "mean_difference": 0.211, "mean_absolute_difference_as_percent_of_the_mean_size": 32.7, "mean_absolute_difference_in_changes_between_members_as_percent_of_their_mean_size": 12.2}, "ωB97M-V against r²SCAN+rVV10": {"on_each_member's_sign": {"agree": 8, "disagree": 0}, "on_each_pair's_order": {"agree": 24, "disagree": 0, "too_close_to_tell": 4}, "mean_difference": -0.186, "mean_absolute_difference_as_percent_of_the_mean_size": 28.8, "mean_absolute_difference_in_changes_between_members_as_percent_of_their_mean_size": 33.4}, "RPBE against r²SCAN+rVV10": {"on_each_member's_sign": {"agree": 0, "disagree": 8}, "on_each_pair's_order": {"agree": 22, "disagree": 1, "too_close_to_tell": 5}, "mean_difference": 1.49, "mean_absolute_difference_as_percent_of_the_mean_size": 230.9, "mean_absolute_difference_in_changes_between_members_as_percent_of_their_mean_size": 66.1}}}]}